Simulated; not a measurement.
{"formula": "Bi3TaO7", "space_group": "P-1", "property": "point defect", "of": {"defect": "Bi vacancy", "site": ["Bi", "2i", 0.267, 0.5361, 0.8718]}, "method": {"name": "r²SCAN supercell at one k-point, searched from several starting structures in PBEsol, corrected for its size, and set against HSE06's band edges", "program": "VASP 6.6.1, with our DFT code for the band edges and the permittivity, and pydefect 0.10.1 for the correction"}, "notes": ["Each charge's spin was chosen at a k-point that splits degenerate levels, and in PBEsol unless another came close there, so a higher one may be the true one. Only the nearest neighbours are listed, so longer bonds may be left out. In such a compound of Bi and Ta, HSE06's gap may be too wide as well as too narrow, and the levels' depths err with it. The edges' error also passes into the formation energies of charged states, and of those with a shallow or localised carrier.", "The remaining notes are on the crystal's structure and ground state.", "With spin–orbit coupling a gap in r²SCAN is usually too narrow, so it needn't be nearer the real one than the gap without."], "caution": "Some of these results are doubtful; see the notes after them.", "structure": {"cell": {"a": 6.668, "b": 6.979, "c": 7.626, "alpha": 73.2, "beta": 88.99, "gamma": 75.71}, "sites": [["Bi", "2i", 0.2596, 0.4903, 0.3798], ["Bi", "2i", 0.267, 0.5361, 0.8718], ["Bi", "2i", 0.4866, 0.0135, 0.7562], ["Ta", "1a", 0, 0, 0], ["Ta", "1b", 0, 0, 0.5], ["O", "2i", 0.0894, 0.9333, 0.7672], ["O", "2i", 0.1055, 0.6987, 0.1249], ["O", "2i", 0.1008, 0.6979, 0.5294], ["O", "2i", 0.2748, 0.0418, 0.4347], ["O", "2i", 0.2743, 0.0522, 0.0319], ["O", "2i", 0.4734, 0.3346, 0.1298], ["O", "2i", 0.4743, 0.3807, 0.689]], "relaxed_in": "r²SCAN", "starting_structure": "a guess, made by putting other elements into another crystal's structure, and relaxing or resizing it with learned potentials"}, "values": {"host_band_gap_eV": 3.73, "stable_charges": null, "transition_levels": [{"charges": "-2/-3", "above_valence_band_eV": null, "below_conduction_band_eV": null}], "formation_energy_with_fermi_level_at_valence_band_top_eV": {"+2": 2.08, "+1": 2.69, "-2": null, "-3": 5.84}, "formation_energy_with_fermi_level_in_mid_gap_eV": 0.25, "growth_for_these_energies": {"favours_the_defect": "most", "chemical_potentials_from_elements_at_0_K_eV": {"Bi": -1.59}, "in_equilibrium_with": ["O₂ gas at 1000 K and 1 bar", "solid Bi₄Ta₂O₁₁ from the Materials Project"]}, "opposite_growth": {"chemical_potentials_from_elements_at_0_K_eV": {"Bi": 0.0}, "in_equilibrium_with": ["elemental Bi"], "adds_to_formation_energy_eV": 1.59}}, "ground_state": {"method": "r²SCAN", "program": "our DFT code", "energy_above_hull_meV_per_atom": 0, "magnetic_order": "none"}, "notes_on_the_results": {"notes": ["Charges from +3 to −3 were calculated, in a supercell of 66 atoms whose images lie 10.0 Å apart. There, at one mean-value k-point, away from Γ, VASP relaxed 52 defect structures with PBEsol, and then, with r²SCAN, the best at each charge that the defect held. A relaxation stops, often at its first step in the second functional, once it is predicted to gain under 4 meV more in the first or 8 meV in the second, and that gain is counted. One that runs out of steps may have up to 50 meV left. The size correction (after Kumagai and Oba) uses a static permittivity of 40 to 120 by axis. Of three sites it is on the one that is lowest at a charge of −3, by 0.44 and 1.02 eV in PBEsol. Its other charges were started only there, and on another site its levels may differ.", "Aligned by the mean electrostatic potential, HSE06's valence-band top lies 0.49 eV below r²SCAN's, and its conduction-band bottom 0.25 eV above r²SCAN's, whose gap is 2.98 eV with the supercell's settings. These values leave out spin–orbit coupling, which narrows the ground state's gap by 0.37 eV. Unless it is said below, a deep level stays put while those edges move, so its depth changes by that edge's shift.", "The level (−2/−3) isn't settled: at a charge of −2, the search for a trapped hole found only one that has at most a quarter of its orbital on any one atom, and whose depth this method can't give. Such a carrier can still be a small polaron that one atom shares with its neighbours. By r²SCAN or r²SCAN+rVV10, with the self-interaction taken out, most that we examined had over two thirds of their orbital on seven atoms. Whatever that state's energy, the charges −1 and −3 cross 0.69 eV above the valence-band top and 3.04 eV below the conduction-band bottom.", "At a charge of −3, its 4 nearest O (at first 2.14 to 2.60 Å away) move about 0.25 Å outwards. At a charge of +1, with two unpaired electrons and 94% of the atoms' spin on two O, one O atom nearby moves 1.2 Å towards the site, and then has 1 O at 1.22 Å, while one other O atom moves 1.2 Å towards the site. At a charge of +2, with one unpaired electron and 63% of the atoms' spin on two O, one O atom nearby moves 1.3 Å towards the site, and then has 1 O at 1.23 Å, while one other O atom moves 0.9 Å towards the site.", "The following capture's numbers are only for information, and aren't settled, since the energy of one of its two charges isn't. At a charge of +1 the defect can capture an electron from the conduction-band bottom, which frees 2.55 eV. The atoms then move, by 5.7 amu^½ Å in mass-weighted distance, and give 1.44 eV to phonons, so the emission peaks at 1.11 eV. Of that relaxation, 0.33 eV is the correction for the cell's size, mostly for the ions' polarisation beyond it. The motion and its forces are only those within the cell. By the forces that set off that motion, the phonons' mean energy is 85 meV, and so the Huang–Rhys factor is 17. That makes the band 0.82 eV wide at half its height in the cold, and 0.86 eV at 300 K. The two states' parabolas cross 0.21 eV up, which is the classical barrier to capture without light. Any error in HSE06's gap passes into these energies. This capture is at the level (+1/0), 1.18 eV above the valence-band top and 2.55 eV below the conduction-band bottom. That isn't among the levels above, since the state at a charge of 0 misses being stable by 0.39 eV where it comes nearest. In that state, with one unpaired electron and 92% of the atoms' spin on two O, its 4 nearest O (at first 2.14 to 2.60 Å away) move by up to 0.4 Å outwards and 0.6 Å inwards, and two O have formed a bond of 1.36 Å.", "At a charge of +1 at least one starting structure didn't settle, or rearranged the whole cell, and is left out. At a charge of −1 or above, the vacancy's holes can bond the anions around it in many ways. So further starting structures brought those anions together, or moved one towards the empty site. The most promising new structures, if any, were also relaxed in r²SCAN, and count where it finds them clearly lower. A still lower one isn't ruled out.", "These further numbers aren't settled. A state at a charge of −2 isn't counted, since a carrier might trap itself more deeply. If it is counted, then by r²SCAN's own states, at +3, +2, +1, 0, −1, −2 and −3, the metastable (−2/−3) lies 0.02 eV above the valence-band top, and (+1/−3) lies 0.79 eV above the valence-band top. A carrier in a wide orbital is counted from its band edge there, and moves with it from r²SCAN to HSE06. The energy of a hole in a wide orbital depends on the cell. At its one k-point, the perfect crystal's highest filled level lies 0.16 eV below the valence-band top. At a charge of −2 the search for a trapped hole found one that is bound by 0.44 eV, but only 24% of it lies on its leading atom. The distortion that traps the hole costs 0.86 eV, so that its light would peak at 2.43 eV.", "Whether a charge more positive than −2 is stable isn't known, since that turns on an energy that this method can't give.", "These numbers aren't settled, and are only for information. The charges that came out stable are +2, +1 and −3. With the Fermi level at the valence-band top, the formation energy came out at 2.90 eV at a charge of +3, 3.87 eV at 0, 4.46 eV at −1 and 5.82 eV or less at −2. A bound isn't a run's energy, but that of the next charge with a weakly bound carrier added. Counted from the valence-band top, the runs put the level (+2/+1) at 0.61 eV and the level (+1/−3) at 0.79 eV.", "O₂ is taken as no richer than at 1000 K and 1 bar, and all else is at 0 K. With the Fermi level less than 1.78 eV below the conduction-band bottom its energy is below zero, so it would form until it had pushed the Fermi level back.", "The remaining notes are on the crystal's structure and ground state.", "Learned potentials relaxed some other structures of this formula and put them higher, and DFT didn't calculate them, so one may still be lower.", "Without spin–orbit coupling, a wide gap in r²SCAN of an oxide of Bi is typically within about 10% of the measured edge of absorption."], "on_the_method": {"known_error": "This sort of defect wasn't checked systematically, but donors' levels deeper than 0.1 eV were 0.4 eV from measured ones on average, and anion vacancies' 0.6 eV; formation energies were 0.5 eV off for Schottky and Frenkel pairs, nearly all in halides, and a like calculation of neutral oxygen vacancies was 0.8 eV off."}}, "run_times": {"this_property": ["Our DFT code, r²SCAN single point (22 atoms, 36 k-points): 19 s on 4 vCPUs (AMD EPYC).", "Our DFT code, HSE06 single point with band energies (22 atoms, 18 k-points, bands at 5 k-points): 1.8 min on 16 vCPUs (AMD EPYC).", "Our DFT code, r²SCAN single point with band energies (22 atoms, 75 k-points, bands at 4 k-points): 15 s on 16 vCPUs (Intel Xeon).", "Our DFT code, r²SCAN DFPT Γ-point phonons, permittivity and Born charges with their ground state (22 atoms, 36 k-points, further k-points of its own for the field's response): 92 s on 16 vCPUs (AMD EPYC).", "Our DFT code, r²SCAN DFPT Γ-point phonons with their ground state (22 atoms, 120 k-points): 3.4 min on 16 vCPUs (AMD EPYC).", "pydefect, finite-size charge corrections, 69 runs: 2 to 10 s each on 4 vCPUs (Intel Xeon), summing to 3.4 min.", "Its runs, timed or not, include those on the perfect crystal, and any on an element, but not those behind its hull of competing phases."]}}